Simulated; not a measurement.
{"series": "the step X–F + H₂O → X–OH + HF (X is the site's own atom), at the dangling bonds in a stack of Si₄O₅N₂ on Si(001)", "what_changes": "the site", "about": "These values are gathered from the members' own records, and the series may have further members that aren't given here. A pair of members is compared in the methods that have both. The methods disagree on it if two put it in opposite orders, each by more than any stated margin, and it's otherwise too close to tell if one is within that margin. Signs are counted likewise. A percentage is null where the mean size is within the margin. Agreement between methods doesn't show that they're right.", "quantities": [{"quantity": "the barrier from the start, in eV", "methods_and_checks": ["Plane-wave PAW DFT, with waves that fade out about a cutoff of 510 eV and end at 561, the one k-point (¼, ¼, ¼) and 0.01 eV of Gaussian smearing. A learned potential proposed each route, and r²SCAN and HSE06 each relaxed its ends and its elastic band, unless a member's note says otherwise. The other hybrids are single points on HSE06's path, and the other functionals on r²SCAN's. Each member has its own lowest route, so the partner atoms can differ, as well as what the series changes. A route has a start and an end. Each is this route's own local minimum, with the reactants or the products side by side, and their lowest form can lie well under it. A site alone was relaxed once from the clean stack's structure, with no search for lower forms. Against 10 measured activation energies of H₂'s reaction with dangling bonds and of the H's loss, with zero-point terms, HSE06 was 0.35 eV off on average (16% of their size). That missed our marks, but beat predicting no change between like cases. The others' mean misses were: HISS 0.36 eV (17%), r²SCAN 0.39 eV (18%). At the Si and Ge of a channel, its barriers counted from H₂ in the gas were on average 0.33 eV too low (21%), and its energies to free an H atom 0.48 eV too high (18%). Some of the measured barriers count from H₂ dissolved in the oxide, which could move that first error by 0.1 eV (6%) either way. Those are all in Si, SiGe, SiC or SiO₂, and no other material's, passivant's or step's energy was checked."], "members": [{"member": "a dangling bond on Si, backed by two N and one O, at H148, 4.1 Å into the amorphous Si₄O₅N₂ from interface 1, Si(001) under Si₄O₅N₂", "note": "In HSE06 and r²SCAN the program warned that an end may lie above its minimum, which would make the barrier from it too low. In r²SCAN the path dips at least 0.05 eV under its end on that side of the top, so the barrier from that dip is higher. In r²SCAN another route's end, with the products placed otherwise, lies 0.44 eV under this one's, so the barrier from there is that much higher.", "HSE06": 1.72, "HISS": 1.82, "r²SCAN": 1.73, "r²SCAN+rVV10": 1.73, "RPBE": 1.68}, {"member": "a dangling bond on Si, backed by two N and one O, at H150, 1.9 Å into the amorphous Si₄O₅N₂ from interface 1, Si(001) under Si₄O₅N₂", "HSE06": 2.01, "HISS": 2.06, "r²SCAN": 1.96, "r²SCAN+rVV10": 1.94, "RPBE": 2.09}], "agreement": {"margin": 0.05, "all methods": {"on_each_member's_sign": {"agree": 2, "disagree": 0}, "on_each_pair's_order": {"agree": 1, "disagree": 0}}, "HISS against HSE06": {"on_each_member's_sign": {"agree": 2, "disagree": 0}, "on_each_pair's_order": {"agree": 1, "disagree": 0}, "mean_difference": 0.075, "mean_absolute_difference_as_percent_of_the_mean_size": 4.0, "mean_absolute_difference_in_changes_between_members_as_percent_of_their_mean_size": 17.2}, "r²SCAN against HSE06": {"on_each_member's_sign": {"agree": 2, "disagree": 0}, "on_each_pair's_order": {"agree": 1, "disagree": 0}, "mean_difference": -0.02, "mean_absolute_difference_as_percent_of_the_mean_size": 1.6, "mean_absolute_difference_in_changes_between_members_as_percent_of_their_mean_size": 20.7}, "r²SCAN+rVV10 against HSE06": {"on_each_member's_sign": {"agree": 2, "disagree": 0}, "on_each_pair's_order": {"agree": 1, "disagree": 0}, "mean_difference": -0.03, "mean_absolute_difference_as_percent_of_the_mean_size": 2.1, "mean_absolute_difference_in_changes_between_members_as_percent_of_their_mean_size": 27.6}, "RPBE against HSE06": {"on_each_member's_sign": {"agree": 2, "disagree": 0}, "on_each_pair's_order": {"agree": 1, "disagree": 0}, "mean_difference": 0.02, "mean_absolute_difference_as_percent_of_the_mean_size": 3.2, "mean_absolute_difference_in_changes_between_members_as_percent_of_their_mean_size": 41.4}}}, {"quantity": "the reverse barrier, in eV", "methods_and_checks": ["Plane-wave PAW DFT, with waves that fade out about a cutoff of 510 eV and end at 561, the one k-point (¼, ¼, ¼) and 0.01 eV of Gaussian smearing. A learned potential proposed each route, and r²SCAN and HSE06 each relaxed its ends and its elastic band, unless a member's note says otherwise. The other hybrids are single points on HSE06's path, and the other functionals on r²SCAN's. Each member has its own lowest route, so the partner atoms can differ, as well as what the series changes. A route has a start and an end. Each is this route's own local minimum, with the reactants or the products side by side, and their lowest form can lie well under it. A site alone was relaxed once from the clean stack's structure, with no search for lower forms. Against 10 measured activation energies of H₂'s reaction with dangling bonds and of the H's loss, with zero-point terms, HSE06 was 0.35 eV off on average (16% of their size). That missed our marks, but beat predicting no change between like cases. The others' mean misses were: HISS 0.36 eV (17%), r²SCAN 0.39 eV (18%). At the Si and Ge of a channel, its barriers counted from H₂ in the gas were on average 0.33 eV too low (21%), and its energies to free an H atom 0.48 eV too high (18%). Some of the measured barriers count from H₂ dissolved in the oxide, which could move that first error by 0.1 eV (6%) either way. Those are all in Si, SiGe, SiC or SiO₂, and no other material's, passivant's or step's energy was checked."], "members": [{"member": "a dangling bond on Si, backed by two N and one O, at H148, 4.1 Å into the amorphous Si₄O₅N₂ from interface 1, Si(001) under Si₄O₅N₂", "note": "In HSE06 and r²SCAN the program warned that an end may lie above its minimum, which would make the barrier from it too low. In r²SCAN the path dips at least 0.05 eV under its end on that side of the top, so the barrier from that dip is higher. In r²SCAN another route's end, with the products placed otherwise, lies 0.44 eV under this one's, so the barrier from there is that much higher.", "HSE06": 0.87, "HISS": 0.91, "r²SCAN": 0.86, "r²SCAN+rVV10": 0.86, "RPBE": 0.94}, {"member": "a dangling bond on Si, backed by two N and one O, at H150, 1.9 Å into the amorphous Si₄O₅N₂ from interface 1, Si(001) under Si₄O₅N₂", "HSE06": 1.72, "HISS": 1.77, "r²SCAN": 1.67, "r²SCAN+rVV10": 1.65, "RPBE": 1.83}], "agreement": {"margin": 0.05, "all methods": {"on_each_member's_sign": {"agree": 2, "disagree": 0}, "on_each_pair's_order": {"agree": 1, "disagree": 0}}, "HISS against HSE06": {"on_each_member's_sign": {"agree": 2, "disagree": 0}, "on_each_pair's_order": {"agree": 1, "disagree": 0}, "mean_difference": 0.045, "mean_absolute_difference_as_percent_of_the_mean_size": 3.5, "mean_absolute_difference_in_changes_between_members_as_percent_of_their_mean_size": 1.2}, "r²SCAN against HSE06": {"on_each_member's_sign": {"agree": 2, "disagree": 0}, "on_each_pair's_order": {"agree": 1, "disagree": 0}, "mean_difference": -0.03, "mean_absolute_difference_as_percent_of_the_mean_size": 2.3, "mean_absolute_difference_in_changes_between_members_as_percent_of_their_mean_size": 4.7}, "r²SCAN+rVV10 against HSE06": {"on_each_member's_sign": {"agree": 2, "disagree": 0}, "on_each_pair's_order": {"agree": 1, "disagree": 0}, "mean_difference": -0.04, "mean_absolute_difference_as_percent_of_the_mean_size": 3.1, "mean_absolute_difference_in_changes_between_members_as_percent_of_their_mean_size": 7.1}, "RPBE against HSE06": {"on_each_member's_sign": {"agree": 2, "disagree": 0}, "on_each_pair's_order": {"agree": 1, "disagree": 0}, "mean_difference": 0.09, "mean_absolute_difference_as_percent_of_the_mean_size": 6.9, "mean_absolute_difference_in_changes_between_members_as_percent_of_their_mean_size": 4.7}}}, {"quantity": "the reaction energy, in eV", "methods_and_checks": ["Plane-wave PAW DFT, with waves that fade out about a cutoff of 510 eV and end at 561, the one k-point (¼, ¼, ¼) and 0.01 eV of Gaussian smearing. A learned potential proposed each route, and r²SCAN and HSE06 each relaxed its ends and its elastic band, unless a member's note says otherwise. The other hybrids are single points on HSE06's path, and the other functionals on r²SCAN's. Each member has its own lowest route, so the partner atoms can differ, as well as what the series changes. A route has a start and an end. Each is this route's own local minimum, with the reactants or the products side by side, and their lowest form can lie well under it. A site alone was relaxed once from the clean stack's structure, with no search for lower forms. Against 10 measured activation energies of H₂'s reaction with dangling bonds and of the H's loss, with zero-point terms, HSE06 was 0.35 eV off on average (16% of their size). That missed our marks, but beat predicting no change between like cases. The others' mean misses were: HISS 0.36 eV (17%), r²SCAN 0.39 eV (18%). At the Si and Ge of a channel, its barriers counted from H₂ in the gas were on average 0.33 eV too low (21%), and its energies to free an H atom 0.48 eV too high (18%). Some of the measured barriers count from H₂ dissolved in the oxide, which could move that first error by 0.1 eV (6%) either way. Those are all in Si, SiGe, SiC or SiO₂, and no other material's, passivant's or step's energy was checked."], "members": [{"member": "a dangling bond on Si, backed by two N and one O, at H148, 4.1 Å into the amorphous Si₄O₅N₂ from interface 1, Si(001) under Si₄O₅N₂", "note": "In HSE06 and r²SCAN the program warned that an end may lie above its minimum, which would make the barrier from it too low. In r²SCAN the path dips at least 0.05 eV under its end on that side of the top, so the barrier from that dip is higher. In r²SCAN another route's end, with the products placed otherwise, lies 0.44 eV under this one's, so the barrier from there is that much higher.", "HSE06": 0.85, "HISS": 0.91, "r²SCAN": 0.87, "r²SCAN+rVV10": 0.87, "RPBE": 0.73}, {"member": "a dangling bond on Si, backed by two N and one O, at H150, 1.9 Å into the amorphous Si₄O₅N₂ from interface 1, Si(001) under Si₄O₅N₂", "HSE06": 0.29, "HISS": 0.29, "r²SCAN": 0.29, "r²SCAN+rVV10": 0.29, "RPBE": 0.26}], "agreement": {"margin": 0.05, "all methods": {"on_each_member's_sign": {"agree": 2, "disagree": 0}, "on_each_pair's_order": {"agree": 1, "disagree": 0}}, "HISS against HSE06": {"on_each_member's_sign": {"agree": 2, "disagree": 0}, "on_each_pair's_order": {"agree": 1, "disagree": 0}, "mean_difference": 0.03, "mean_absolute_difference_as_percent_of_the_mean_size": 5.3, "mean_absolute_difference_in_changes_between_members_as_percent_of_their_mean_size": 10.7}, "r²SCAN against HSE06": {"on_each_member's_sign": {"agree": 2, "disagree": 0}, "on_each_pair's_order": {"agree": 1, "disagree": 0}, "mean_difference": 0.01, "mean_absolute_difference_as_percent_of_the_mean_size": 1.8, "mean_absolute_difference_in_changes_between_members_as_percent_of_their_mean_size": 3.6}, "r²SCAN+rVV10 against HSE06": {"on_each_member's_sign": {"agree": 2, "disagree": 0}, "on_each_pair's_order": {"agree": 1, "disagree": 0}, "mean_difference": 0.01, "mean_absolute_difference_as_percent_of_the_mean_size": 1.8, "mean_absolute_difference_in_changes_between_members_as_percent_of_their_mean_size": 3.6}, "RPBE against HSE06": {"on_each_member's_sign": {"agree": 2, "disagree": 0}, "on_each_pair's_order": {"agree": 1, "disagree": 0}, "mean_difference": -0.075, "mean_absolute_difference_as_percent_of_the_mean_size": 13.2, "mean_absolute_difference_in_changes_between_members_as_percent_of_their_mean_size": 16.1}}}, {"quantity": "the top's height over the separated reactants, with the site neutral, any molecule in the gas and any carrier at the band edge of Si, in eV", "methods_and_checks": ["Plane-wave PAW DFT, with waves that fade out about a cutoff of 510 eV and end at 561, the one k-point (¼, ¼, ¼) and 0.01 eV of Gaussian smearing. A learned potential proposed each route, and r²SCAN and HSE06 each relaxed its ends and its elastic band, unless a member's note says otherwise. The other hybrids are single points on HSE06's path, and the other functionals on r²SCAN's. Each member has its own lowest route, so the partner atoms can differ, as well as what the series changes. A route has a start and an end. Each is this route's own local minimum, with the reactants or the products side by side, and their lowest form can lie well under it. A site alone was relaxed once from the clean stack's structure, with no search for lower forms. Against 10 measured activation energies of H₂'s reaction with dangling bonds and of the H's loss, with zero-point terms, HSE06 was 0.35 eV off on average (16% of their size). That missed our marks, but beat predicting no change between like cases. The others' mean misses were: HISS 0.36 eV (17%), r²SCAN 0.39 eV (18%). At the Si and Ge of a channel, its barriers counted from H₂ in the gas were on average 0.33 eV too low (21%), and its energies to free an H atom 0.48 eV too high (18%). Some of the measured barriers count from H₂ dissolved in the oxide, which could move that first error by 0.1 eV (6%) either way. Those are all in Si, SiGe, SiC or SiO₂, and no other material's, passivant's or step's energy was checked."], "members": [{"member": "a dangling bond on Si, backed by two N and one O, at H148, 4.1 Å into the amorphous Si₄O₅N₂ from interface 1, Si(001) under Si₄O₅N₂", "note": "In HSE06 and r²SCAN the program warned that an end may lie above its minimum, which would make the barrier from it too low. In r²SCAN the path dips at least 0.05 eV under its end on that side of the top, so the barrier from that dip is higher. In r²SCAN another route's end, with the products placed otherwise, lies 0.44 eV under this one's, so the barrier from there is that much higher.", "HSE06": 1.67, "HISS": 1.72, "r²SCAN": 1.46, "r²SCAN+rVV10": 1.24, "RPBE": 2.12}, {"member": "a dangling bond on Si, backed by two N and one O, at H150, 1.9 Å into the amorphous Si₄O₅N₂ from interface 1, Si(001) under Si₄O₅N₂", "HSE06": 1.73, "HISS": 1.75, "r²SCAN": 1.55, "r²SCAN+rVV10": 1.34, "RPBE": 2.08}], "agreement": {"margin": 0.05, "all methods": {"on_each_member's_sign": {"agree": 2, "disagree": 0}, "on_each_pair's_order": {"agree": 0, "disagree": 0, "too_close_to_tell": 1}}, "HISS against HSE06": {"on_each_member's_sign": {"agree": 2, "disagree": 0}, "on_each_pair's_order": {"agree": 0, "disagree": 0, "too_close_to_tell": 1}, "mean_difference": 0.035, "mean_absolute_difference_as_percent_of_the_mean_size": 2.1, "mean_absolute_difference_in_changes_between_members_as_percent_of_their_mean_size": 50.0}, "r²SCAN against HSE06": {"on_each_member's_sign": {"agree": 2, "disagree": 0}, "on_each_pair's_order": {"agree": 1, "disagree": 0}, "mean_difference": -0.195, "mean_absolute_difference_as_percent_of_the_mean_size": 11.5, "mean_absolute_difference_in_changes_between_members_as_percent_of_their_mean_size": 50.0}, "r²SCAN+rVV10 against HSE06": {"on_each_member's_sign": {"agree": 2, "disagree": 0}, "on_each_pair's_order": {"agree": 1, "disagree": 0}, "mean_difference": -0.41, "mean_absolute_difference_as_percent_of_the_mean_size": 24.1, "mean_absolute_difference_in_changes_between_members_as_percent_of_their_mean_size": 66.7}, "RPBE against HSE06": {"on_each_member's_sign": {"agree": 2, "disagree": 0}, "on_each_pair's_order": {"agree": 0, "disagree": 0, "too_close_to_tell": 1}, "mean_difference": 0.4, "mean_absolute_difference_as_percent_of_the_mean_size": 23.5, "mean_absolute_difference_in_changes_between_members_as_percent_of_their_mean_size": 166.7}}}]}